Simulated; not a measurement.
{"formula": "LaZn", "space_group": "Pnma", "property": "optical response and colour of a metal", "method": {"name": "r²SCAN", "program": "dft", "known_error": "In our tests on 21 metals, its reflectance near 633 nm missed the measured one by 4 percentage points in the median, but by 19 to 28 in copper, TiN and AuAl₂, and in an earlier test by 38 in VN."}, "notes": ["The spectrum is that of independent particles, without local fields or spin–orbit coupling. The free electrons' damping isn't calculated, but taken as 0.1 eV. The transitions between bands are smeared by 0.1 eV, and their lifetimes, which would smooth peaks and dips, are left out.", "A reflectance is a flat surface's at normal incidence, and the colour is that of its mirror reflection in daylight. They and ε are means over polarisations. The film is free-standing and has that mean ε, and the sunlight is AM1.5G. The sphere is far smaller than the wavelength, and a value for a range is a mean over photon energy.", "r²SCAN misplaces the f levels of La, so the transitions from or to them are unreliable.", "The lowest plasmon is taken as the first energy at which ε₁ rises through zero with an ε₂ under 2, or under 5 if that zero is sharp. The strongest peak of energy loss can lie far higher. Over 8 eV ε₁ often grazes zero, so the plasmon can be many eV wide, and another zero could have counted. Its energy hasn't been tested against measurement."], "values": {"unscreened_plasma_energy_of_free_electrons_eV": 2.66, "least_unscreened_plasma_energy_over_polarisations_eV": 2.42, "polarisation_of_plasmon_and_onset": "along a", "lowest_plasmon_eV": 11.8, "interband_onset_eV": null, "reflectance_percent": {"450 nm": 63, "550 nm": 66, "633 nm": 65, "650 nm": 65}, "permittivity_at_633_nm": {"ε1": -10, "ε2": 21}, "interband_ε2": {"0.5 eV": 89, "0.75 eV": 53, "1 eV": 44, "1.25 eV": 36, "1.5 eV": 36, "2 eV": 21, "3 eV": 7.0, "5 eV": 5.5}, "plasmonic_quality_−ε1/ε2_at_633_nm": 0.48, "colour_CIELAB": {"L*": 85, "a*": -2, "b*": 2, "C*": 3}, "sunlight_absorbed_by_an_opaque_piece_percent": 35, "daylight_through_a_10_nm_film_percent": 23, "width_of_hyperbolic_range_eV": 0.0, "absorption_of_a_small_sphere_in_water_um2_per_um3": {"400 to 700 nm": 21, "700 to 1350 nm": 4.0}, "mean_interband_ε2_from_800_to_2500_nm": 48}, "structure": {"cell": {"a": 6.793, "b": 4.7, "c": 6.599}, "sites": [["La", "4c", 0.1413, 0.25, 0.1392], ["Zn", "4c", 0.0567, 0.25, 0.606]], "relaxed_in": "r²SCAN", "starting_structure": "a calculated one from the Open Quantum Materials Database"}, "ground_state": {"method": "r²SCAN", "program": "dft", "energy_above_hull_meV_per_atom": 31, "magnetic_order": "none"}, "notes_on_the_results": {"notes": ["The free electrons' plasma energy is 2.66 eV (3.0 along a, 2.5 along b and 2.4 along c). The plasmon is given for light polarised along a, where the crystal conducts best. That polarisation's ε₁ first rises through zero at 1.22 eV, but with an ε₂ of 38 that is too damped to count as a plasmon. The lowest zero that is sharp, or has little loss, is the plasmon at 11.80 eV.", "For light polarised along a, the ε₂ of the transitions between bands is already over 1 at 0.3 eV, the lowest energy that is looked at, so no onset is given. A clear window, in which it stays under 1 just above the plasmon, is looked for only where the plasmon lies under 5 eV.", "At 633 nm, depending on the polarisation, it reflects 68% along a, 64% along b and 62% along c, a contrast of 6 points.", "The absorption of a small sphere of it in water has no strong, clear peak between 0.5 and 5 eV, but rises to 91 μm² per μm³ by 5 eV. The sphere's plasmon needs ε₁ near −3.5 and a small ε₂.", "From 1.22 eV to 1.40 eV, ε₁ is negative for one polarisation and positive for another, and that is the widest of several such stretches. But to count as hyperbolic it has to be larger in size than ε₂ in both, and no such range is 0.05 eV wide. Within that stretch it comes nearest at 1.32 eV, where ε is 1.9 + 40i along a, −7.2 + 36i along b and −1.7 + 36i along c.", "The remaining notes are on the crystal's structure and ground state.", "The crystal lies 31 meV per atom above another structure of this formula, a measured one (COD 9008827) in space group Pm-3m."]}, "run_times": {"this_property": ["r²SCAN single point with independent-particle optics (8 atoms, 280 k-points, 140-point k-mesh for the optics, 155 bands, k·p interpolation between the k-points): 3.2 min on 4 vCPUs (Intel Xeon)."]}}